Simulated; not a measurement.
{"step": "the O vacancy + H₂ → 2 H on its cations", "site": "a vacancy of O", "place": "4.8 Å into the amorphous HfO₂ from interface 2, the first interface of SiO₂ with HfO₂", "stack": "La-doped HfO₂/SiO₂ on Si(001)", "series": ["the reactions of one O vacancy (at O229, a vacancy of O) in a stack of La-doped HfO₂/SiO₂ on Si(001), by the reagent", "the step the O vacancy + H₂ → 2 H on its cations, at the O vacancy of amorphous HfO₂ in a stack of La-doped HfO₂/SiO₂ on Si(001), by its depth at interface 2, the first interface of SiO₂ with HfO₂"], "model": "The clean cell has 287 atoms and is 10.9 × 10.9 Å in the plane. It repeats 16 Å of Si, 6 Å of amorphous SiO₂, 11 Å of amorphous HfO₂ and 6 Å of amorphous SiO₂, with no vacuum. The cell is a periodic stack of 16 Å of Si(001), at its own r²SCAN lattice in the plane, and 11 Å of amorphous HfO₂, of about 9.0 g/cm³, with 6 Å of amorphous SiO₂ between them on each side. Two La atoms (1.7×10¹⁴ cm⁻²) lie at each interface of the SiO₂ with the HfO₂, as a dipole layer. The channel's two faces have 24 Si–O and 4 Si–H bonds, and 2 Si–Si between their own atoms. The film has just enough oxygen to close every shell. The learned potentials NEP89 and PET-MAD melted the film and cooled it over about 160 ps, with restraints that kept the faces' chosen bonds, the layers and a small dipole, and kept it from crystallising. It was chosen from several such quenches for a clean gap and a weak field in the channel, in r²SCAN. r²SCAN made and undid 24 defects in it, to let it settle, and relaxed its atoms and its period. A real interface has many local structures, and this is only one model.", "method": "Plane-wave PAW DFT in our DFT code, with waves that fade out about a cutoff of 510 eV and end at 561, the one k-point (¼, ¼, ¼) and 0.01 eV of Gaussian smearing. A model of springs sketched routes for this step, with its possible partners and the sides from which they meet. PET-MAD and another learned potential followed those, and proposed 3 routes. The meta-GGA r²SCAN took a single point at each one's top, and relaxed the ends of each, with all atoms free in a fixed lattice. It ran a climbing-image nudged elastic band of five inner images on 2 of them, and the one with about the lowest top is given, with a preference for the named bonds and for low ends. That path dipped under an end, so it was run again from the dip. The screened hybrid HSE06 then relaxed that route's ends and band again. The values in the double range-separated hybrid HISS are single points on HSE06's structures. The values in r²SCAN+rVV10 and the GGA RPBE are single points on r²SCAN's structures. The periodic images of each stage's fitted dipole are removed by this study's own model of layered dielectrics. Every functional's start, top and end were solved with a search for lower electronic states. This is one step at one site of one model, and another mechanism can be lower. The energies have no vibrations, tunnelling or temperature.", "known_errors": "Against 10 measured activation energies of H₂'s reaction with dangling bonds and of the H's loss, with zero-point terms, HSE06 was 0.35 eV off on average (16% of their size). That missed our marks, but beat predicting no change between like cases. The others' mean misses were: HISS 0.36 eV (17%), r²SCAN 0.39 eV (18%). At the Si and Ge of a channel, its barriers counted from H₂ in the gas were on average 0.33 eV too low (21%), and its energies to free an H atom 0.48 eV too high (18%). Some of the measured barriers count from H₂ dissolved in the oxide, which could move that first error by 0.1 eV (6%) either way. Those are all in Si, SiGe, SiC or SiO₂, and no other material's, passivant's or step's energy was checked. In 162 cases drawn at random, a wider search from another seed found a top over 0.1 eV lower in r²SCAN for 11, by up to 1.05 eV (65% of its barrier). In 124 cases, VASP's r²SCAN barrier on the same structures differed by 0.01 eV on average (0.9%). A site alone was relaxed once from the clean stack's structure, with no search for lower forms. ", "notes": ["In r²SCAN another route's start, with the reactants placed otherwise, lies 0.14 eV under this one's, so the barrier from there is that much higher."], "conventions": "The reaction energy is the end's less the start's. Each is this route's own local minimum, with the reactants or the products side by side, and their lowest form can lie well under it. Atoms keep their numbers in the clean stack, but for added ones and the site's own H, which follow those, and z runs across the layers. Each near atom is given in one periodic image, so a bond may cross the cell's edge. An IAO charge is an atom's charge in our DFT code's intrinsic atomic orbitals.", "bonds_in_HSE06": {"broken": ["H288–H289"], "formed": ["Hf217–H288", "Hf228–H288", "Hf228–H289", "Hf268–H288", "Hf268–H289"]}, "barrier_eV": {"HSE06": 0.27, "HISS": 0.34, "r²SCAN+rVV10": 0.2, "RPBE": 0.24}, "reverse_barrier_eV": {"HSE06": 2.37, "HISS": 2.55, "r²SCAN": 2.3, "r²SCAN+rVV10": 2.25, "RPBE": 2.14}, "reaction_energy_eV": {"HSE06": -2.09, "HISS": -2.21, "r²SCAN": -2.09, "r²SCAN+rVV10": -2.05, "RPBE": -1.9}, "eV over the neutral site alone and H₂ in the gas": {"start": {"HSE06": 0.05, "HISS": -0.03, "r²SCAN": 0.05, "r²SCAN+rVV10": 0.01, "RPBE": 0.45}, "end": {"HSE06": -2.04, "HISS": -2.24, "r²SCAN": -2.04, "r²SCAN+rVV10": -2.04, "RPBE": -1.45}}, "agreement_of_the_functionals": {"spread_of_the_barrier": "0.14 eV, or 52% of HSE06's barrier", "all_give_the_reaction_energy_one_sign": true}, "paths": {"HSE06": {"distance_along_it_angstrom": [0.0, 1.04, 2.19, 3.56, 4.75, 6.18, 7.43], "uncorrected_energy_eV": [0.0, 0.07, 0.29, -1.41, -1.58, -1.88, -2.11], "lengths_angstrom": {"Hf153–H288": [2.96, 2.44, 2.23, 2.89, 3.12, 3.19, 3.35], "Hf217–H288": [6.5, 5.76, 4.9, 3.86, 3.07, 2.33, 2.17], "Hf228–H288": [3.89, 3.2, 2.5, 1.92, 1.94, 2.04, 2.07], "Hf228–H289": [4.49, 3.87, 3.34, 3.58, 3.09, 2.1, 1.96], "Hf268–H288": [3.14, 2.71, 2.2, 1.94, 1.99, 2.23, 2.37], "Hf268–H289": [3.65, 3.22, 2.6, 2.22, 2.09, 2.09, 2.01], "H288–H289": [0.75, 0.77, 0.91, 2.12, 2.27, 2.18, 2.2]}}, "r²SCAN": {"distance_along_it_angstrom": [0.0, 0.98, 2.17, 3.64, 4.73, 6.11, 7.48], "uncorrected_energy_eV": [0.0, 0.06, 0.22, -1.44, -1.59, -1.85, -2.1], "lengths_angstrom": {"Hf153–H288": [2.96, 2.48, 2.21, 2.89, 3.11, 3.2, 3.32], "Hf217–H288": [6.52, 5.82, 4.92, 3.78, 3.1, 2.36, 2.18], "Hf228–H288": [3.9, 3.26, 2.52, 1.92, 1.93, 2.03, 2.07], "Hf228–H289": [4.51, 3.93, 3.34, 3.55, 3.09, 2.12, 1.95], "Hf268–H288": [3.18, 2.73, 2.22, 1.93, 1.97, 2.18, 2.34], "Hf268–H289": [3.7, 3.26, 2.64, 2.21, 2.09, 2.1, 2.01], "H288–H289": [0.75, 0.76, 0.9, 2.14, 2.25, 2.17, 2.19]}}}, "hydrogen's_vibrations_in_r²SCAN": {"moving_atoms_with_all_others_held": ["H288", "H289"], "harmonic_modes_per_cm": {"start": [253, 298, 446, 661, 698, 4224], "top": ["402i", 534, 816, 1248, 1319, 2055], "end": [630, 885, 958, 1178, 1226, 1610], "H₂ in the gas": [4437]}, "zero_point_energy_to_add_eV": {"barrier": {"H": -0.038, "D": -0.027}, "top_over_H₂_in_the_gas": {"H": 0.1, "D": 0.07}, "reverse_barrier": {"H": -0.032, "D": -0.023}, "reaction_energy": {"H": -0.006, "D": -0.004}}}, "rates": {"about": "Estimates as (kT/h) exp(−barrier/kT), with any zero-point term above, and with no entropy or tunnelling. They are for atoms that already lie as at that end, so the supply of a reactant isn't in them. A barrier under 0.15 eV has none, nor has a path with no top between its ends, or an end that is held or that lies over a dip. The isotope ratio is from the harmonic partition functions of the modes above. An error of 0.1 eV is a factor of 18 at 125 °C, and of 6 at 400 °C.", "forward at 125 °C": {"log10_per_second": {"HSE06": 10.0, "HISS": 9.1, "r²SCAN": 10.7, "r²SCAN+rVV10": 10.9, "RPBE": 10.4}, "spread_in_decades": 1.8, "rate_over_that_with_D_for_every_moving_H": 2.4}, "forward at 400 °C": {"log10_per_second": {"HSE06": 11.4, "HISS": 10.9, "r²SCAN": 11.9, "r²SCAN+rVV10": 11.9, "RPBE": 11.6}, "spread_in_decades": 1.0, "rate_over_that_with_D_for_every_moving_H": 2.1}, "reverse at 125 °C": {"log10_per_second": {"HSE06": -16.7, "HISS": -19.0, "r²SCAN": -15.8, "r²SCAN+rVV10": -15.2, "RPBE": -13.8}, "spread_in_decades": 5.2, "rate_over_that_with_D_for_every_moving_H": 1.4}, "reverse at 400 °C": {"log10_per_second": {"HSE06": -4.4, "HISS": -5.7, "r²SCAN": -3.8, "r²SCAN+rVV10": -3.5, "RPBE": -2.6}, "spread_in_decades": 3.1, "rate_over_that_with_D_for_every_moving_H": 1.4}}, "electrons_in_HSE06": {"gap of Si, eV": 1.13, "start": {"iao_charges": {"H288": -0.02, "H289": 0.06, "Hf228": 1.2, "Hf268": 1.19, "Hf153": 1.45}, "localised orbitals over the valence edge of Si": [{"eV": 0.29, "spin": "both", "filling": 1.0, "largest_shares": {"Hf228": 0.32, "Hf268": 0.28, "O186": 0.07}}]}, "top": {"iao_charges": {"H288": -0.05, "H289": -0.11, "Hf228": 1.29, "Hf268": 1.24, "Hf153": 1.43}, "localised orbitals over the valence edge of Si": [{"eV": 0.24, "spin": "both", "filling": 1.0, "largest_shares": {"H288": 0.22, "Hf228": 0.18, "Hf268": 0.16, "H289": 0.14}}]}, "end": {"iao_charges": {"Hf228": 1.39, "Hf268": 1.45, "Hf153": 1.54}, "localised orbitals over the valence edge of Si": [{"eV": -2.13, "spin": "both", "filling": 1.0, "largest_shares": {"H289": 0.14, "O192": 0.07, "O199": 0.06}}]}}, "ends_in_HSE06": {"start": [{"atom": "H288", "bonds_angstrom": {"H289": 0.754}}, {"atom": "H289", "bonds_angstrom": {"H288": 0.754}}, {"atom": "Hf228", "bonds_angstrom": {"O192": 1.986, "O198": 2.014, "O250": 2.118, "O199": 2.119, "O165": 2.531, "Hf268": 3.522}}, {"atom": "Hf268", "bonds_angstrom": {"O275": 1.951, "O186": 1.968, "O128": 2.026, "O209": 2.163, "Hf228": 3.522}}, {"atom": "Hf153", "bonds_angstrom": {"O186": 1.932, "O161": 1.999, "O185": 2.069, "O154": 2.103, "O198": 2.196}}], "end": [{"atom": "H288", "bonds_angstrom": {"Hf228": 2.073, "Hf217": 2.17, "Hf268": 2.374}, "bond_angles_degrees": [96.7, 106.2, 143.5]}, {"atom": "H289", "bonds_angstrom": {"Hf228": 1.958, "Hf268": 2.008}, "bond_angles_degrees": [127.8]}, {"atom": "Hf228", "bonds_angstrom": {"H289": 1.958, "O198": 2.033, "O192": 2.042, "H288": 2.073, "O199": 2.108, "O250": 2.163, "O165": 2.31}}, {"atom": "Hf268", "bonds_angstrom": {"O275": 1.953, "O186": 1.974, "H289": 2.008, "O128": 2.012, "O209": 2.113, "H288": 2.374}}, {"atom": "Hf153", "bonds_angstrom": {"O186": 1.882, "O161": 2.007, "O185": 2.048, "O154": 2.066, "O198": 2.143}}]}, "near_atoms_in_HSE06_angstrom": {"start": {"H289": [-0.61, 0.64, -0.98], "H288": [-0.37, 0.7, -0.27], "Hf153": [0.23, -2.19, -0.51], "O154": [-1.67, -1.55, -1.14], "O257": [0.57, 2.41, 0.92], "O186": [1.97, -1.35, -0.53], "Hf268": [2.49, -0.03, 0.83], "O231": [-0.13, -0.15, -2.87], "O175": [-2.05, 0.6, 1.86], "O128": [2.47, 1.35, -0.65], "O198": [-0.9, -2.44, 1.36], "Hf287": [0.87, 2.74, -1.07], "Hf120": [-1.29, 2.51, 1.8], "Hf228": [0.06, -1.54, 2.88], "O185": [0.25, -2.72, -2.51], "O174": [-0.92, 3.41, -1.23], "O219": [-2.81, 2.59, 0.47], "O166": [1.24, 2.07, -2.99], "O147": [-3.52, 0.68, -1.39], "Si124": [0.66, 0.82, -3.84], "O209": [2.85, 1.51, 2.32], "O161": [0.8, -4.0, 0.11], "O227": [0.15, 2.36, 3.35], "O192": [-0.88, -0.28, 4.09], "O275": [4.2, 1.48], "O250": [0.67, -3.56, 3.1], "O199": [1.62, -1.51, 4.31], "Hf144": [-0.63, -4.57, 1.62], "O283": [-2.22, -4.36, -0.01], "O165": [-1.24, -2.66, 4.75], "Hf217": [2.75, -3.3, 3.8], "O222": [3.49, -4.11, 2.07], "O224": [4.16, -1.75, 4.09]}, "top, those over 0.1 Å from the start": {"H289": [0.0, 0.0, 0.0], "H288": [0.28, -0.3, 0.81], "O186": [2.1, -1.47, -0.45]}, "end, those over 0.1 Å from the start": {"H289": [0.74, -0.09, 1.98], "H288": [1.94, -1.93, 2.18], "Hf153": [0.07, -2.32, -0.57], "O257": [0.59, 2.28, 0.9], "O186": [1.56, -1.21, -0.34], "Hf268": [2.44, 0.03, 0.93], "O128": [2.57, 1.29, -0.63], "Hf228": [0.06, -1.62, 3.0], "O147": [-3.63, 0.67, -1.42], "O275": [4.23, -0.63, 1.35], "O250": [0.61, -3.7, 3.17], "O199": [1.55, -1.54, 4.48], "O165": [-1.22, -2.63, 4.64], "Hf217": [2.68, -3.24, 3.74], "O224": [4.09, -1.68, 4.0]}}, "other_routes_in_r²SCAN": ["Its top lies 1.01 eV over the given one's."], "run_times": ["r²SCAN relaxation in our DFT code (287 atoms): 182 s on 16 vCPUs (AMD EPYC).", "r²SCAN single point with a search for lower states in our DFT code, 5 runs (286 to 288 atoms): 214 to 1,035 s each on 32 vCPUs (AMD EPYC, Intel Xeon).", "sketches of the reaction's routes from a model of springs: 4 s on 2 vCPUs (AMD EPYC).", "searches for saddles and their ends with a learned potential, and not DFT (288 atoms): 40 s on one shared H100.", "r²SCAN single point in our DFT code, 3 runs (288 atoms): 84 to 181 s each on 16 vCPUs (AMD EPYC, Intel Xeon).", "r²SCAN relaxation of a reaction's end in our DFT code, 9 runs (286 to 288 atoms): 285 to 828 s each on 16 vCPUs (AMD EPYC, AMD EPYC 9755, Intel Xeon, Intel Xeon 6975P-C).", "search of the reaction's routes with the learned potential PET-MAD (288 atoms): 925 s on 16 vCPUs (AMD EPYC).", "r²SCAN elastic band in our DFT code, 3 runs (288 atoms): 1,082 to 9,313 s each on 32 vCPUs (AMD EPYC, Intel Xeon).", "HSE06 relaxation in our DFT code (287 atoms): 473 s on 32 vCPUs (AMD EPYC).", "HSE06 single point with a search for lower states in our DFT code (287 atoms): 79 s on one H200.", "HSE06 relaxation of a reaction's end in our DFT code, 2 runs (288 atoms): 608 to 614 s each on 32 vCPUs (AMD EPYC, Intel Xeon).", "HSE06 elastic band in our DFT code (288 atoms): 234 s on one H100.", "HSE06 single point with a search for lower states in our DFT code, 4 runs (286 to 288 atoms): 74 to 80 s each on one H100.", "HSE06 relaxation of a reaction's end in our DFT code (286 atoms): 54 s on one H100.", "HISS single point with a search for lower states in our DFT code, 4 runs (286 to 288 atoms): 95 to 101 s each on one H100.", "HISS single point with a search for lower states in our DFT code (287 atoms): 97 s on one H200.", "RPBE single point with a search for lower states in our DFT code, 5 runs (286 to 288 atoms): 91 to 423 s each on 32 vCPUs (AMD EPYC, Intel Xeon).", "r²SCAN+rVV10 single point with a search for lower states in our DFT code, 5 runs (286 to 288 atoms): 145 to 984 s each on 32 vCPUs (AMD EPYC, Intel Xeon).", "r²SCAN displacements of hydrogen in our DFT code, 3 runs (288 atoms): 741 to 1,124 s each on 16 vCPUs (Intel Xeon)."]}